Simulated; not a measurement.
{"formula": "Sr2CuO2Br2", "space_group": "I4/mmm", "property": "relaxed structure and ground state", "method": {"name": "PBE+D3", "program": "dft", "in_general": "The crystal is relaxed with density functional theory in a plane-wave PAW code, using PBE+D3, with spin. That is PBE, a GGA functional, with the D3(BJ) correction for dispersion forces. DFT starts from a learned potential's guess (PET-MAD or PET-OMat) where that lies near the starting structure, and from the starting structure too where the guess goes far. A few collinear magnetic orders are tried wherever a moment survives, and the relaxation keeps the starting symmetry unless such an order lowers it. All this is at 0 K, for perfectly ordered crystals, without zero-point energy, spin–orbit coupling or a Hubbard U."}, "values": {"volume_Å3_per_atom": 19.43, "density_g_per_cm3": 5.26, "formation_energy_eV_per_atom": -1.99, "band_gap_eV": 0.0, "magnetic_order": "none"}, "structure": {"cell": {"a": 3.982, "c": 17.159}, "sites": [["Sr", "4e", 0, 0, 0.402], ["Cu", "2a", 0, 0, 0], ["O", "4c", 0, 0.5, 0], ["Br", "4e", 0, 0, 0.1793]], "relaxed_in": "PBE+D3", "starting_structure": "a calculated one from the Materials Project", "before_relaxation": {"space_group": "I4/mmm", "cell": {"a": 3.994, "c": 18.932}, "sites": [["Sr", "4e", 0, 0, 0.4101], ["Cu", "2a", 0, 0, 0], ["O", "4c", 0, 0.5, 0], ["Br", "4e", 0, 0, 0.1679]]}}, "notes_on_the_results": {"notes": ["Relaxed Sr₂CuO₂Br₂: space group I4/mmm, 7 atoms in the primitive cell, 19.43 Å³ per atom, 5.26 g/cm³", "Neighbours: Sr has 4 O at 2.61 Å, 5 Br (4 at 3.14 and 1 at 3.82 Å), 4 Cu at 3.28 Å and 1 Sr at 3.36 Å. Cu has 4 O at 1.99 Å and 2 Br at 3.08 Å [CuO₄Br₂ octahedron, uneven bonds]. O has 2 Cu at 1.99 Å (180° apart) and 4 Sr at 2.61 Å. Br has 1 Cu at 3.08 Å and 5 Sr (4 at 3.14 and 1 at 3.82 Å). The shortest Cu–Cu distance is 3.98 Å.", "The strongest bonds, judged by their lengths, form layers, and the shortest contact between those is Br–Br at 3.72 Å.", "Formation energy: −1.990 eV per atom, from fcc Sr (space group Fm-3m), fcc Cu (space group Fm-3m), O₂ molecules and solid Br₂ (space group Cmce).", "Magnetism: no moments. Weak ones appear on a coarse mesh of k-points, but not on the finest.", "Band gap (PBE+D3): none, so it is a metal. The density of states at the Fermi level, averaged over about 0.1 eV, is 0.12 per eV per atom."]}, "run_times": {"this_calculation": ["PBE+D3 single point, 8 runs: from 1 s (7 atoms, 128 k-points, light settings) to 13 s (14 atoms, 100 k-points, spin-polarised, light settings) on 4 vCPUs (AMD EPYC), summing to 47 s.", "PBE+D3 relaxation, 8 runs (spin-polarised): from 14 s (7 atoms, 800 k-points, 4 steps) to 79 s (14 atoms, 400 k-points, 2 steps) on 16 vCPUs, summing to 5.0 min.", "PBE+D3 single point with band energies (7 atoms, 400 k-points, bands at 157 k-points): 8 s on 4 vCPUs (AMD EPYC).", "s-dftd3, D3 dispersion energies at several volumes (7 atoms): 1 s on 4 vCPUs (Intel Xeon).", "Together these used 84 vCPU-minutes."]}}